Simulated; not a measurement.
{"formula": "ZrFe2P2", "space_group": "I4/mmm", "property": "plasma frequency and Fermi velocity", "method": {"name": "r²SCAN", "program": "The DFT code and BoltzTraP2 26.3.1", "known_error": "In our tests on 28 metals, its plasma frequencies missed the measured ones by 13% in the median and were mostly too high, most of all in the magnets Fe and FeSn, at 1.7 and 2.6 times the measured."}, "notes": ["BoltzTraP2 interpolated the bands from 7002 irreducible k-points. The sums over the Fermi surface are at 300 K, without spin–orbit coupling. The plasma frequency is Drude's, unscreened. All electrons are taken to have one mean free path λ, which isn't calculated. Correlations that make electrons heavier are left out.", "These are the figures of the magnetic order that is given, and can change much with that order.", "The remaining notes are on the crystal's structure and ground state.", "r²SCAN puts the magnetic metals Cr, Fe and Co too low in energy beside many of their compounds, so one that has been made can seem unstable, most of all where that element is among its competing phases.", "In square sheets of Fe in tetrahedra, r²SCAN gives moments that are too large, and often a gap. Real crystals with such sheets are mostly metals, with smaller moments or, as in FeSe and LiFeAs, no magnetic order."], "caution": "The crystal's structure or ground state is in some doubt; see the notes after the results.", "structure": {"cell": {"a": 3.705, "c": 9.18}, "sites": [["Zr", "2a", 0, 0, 0], ["Fe", "4d", 0, 0.5, 0.25], ["P", "4e", 0, 0, 0.3737]], "relaxed_in": "r²SCAN", "starting_structure": "a calculated one, made by putting other elements into a structure from the Materials Project or the Crystallography Open Database and relaxing it with the learned potential PET-OMat"}, "values": {"plasma_frequency_eV": 3.55, "rms_fermi_velocity_1e5_m_per_s": 4.15, "resistivity_times_mean_free_path_1e-16_ohm_m2": 17.3, "lowest_plasma_frequency_eV": 3.39, "highest_plasma_frequency_eV": 3.86, "resistivity_times_mean_free_path_along_best_axis_1e-16_ohm_m2": 15.7, "resistivity_times_mean_free_path_along_worst_axis_1e-16_ohm_m2": 18.2}, "ground_state": {"method": "r²SCAN", "program": "dft", "energy_above_hull_meV_per_atom": 46, "magnetic_order": "antiferromagnetic", "kind_of_order_is_decided_in_this_method": false}, "notes_on_the_results": {"notes": ["The plasma frequency is 3.39 eV in the ab plane and 3.86 along c, with a root mean square of 3.55. On their own k-mesh, these sums have 0.35 states per eV and atom at the Fermi level.", "The resistivity times λ is 18.2 × 10⁻¹⁶ Ω m² in the ab plane and 15.7 along c, with a harmonic mean of 17.3.", "The remaining notes are on the crystal's structure and ground state.", "The magnetic order is undecided, since the lowest states are too close to rank with confidence. DFT often gives a metal weak moments that the real one lacks, so this one's may not be real."]}, "run_times": {"this_property": ["r²SCAN single point with band energies, 22 runs (10 atoms, 784 k-points, spin-polarised): from 21 s (bands at 72 k-points) to 41 s (bands at 855 k-points) on 16 vCPUs (AMD EPYC), summing to 11 min.", "BoltzTraP2, band interpolation and Boltzmann transport, 5 runs (10 atoms): from 6 s (10 bands, 72 irreducible k-points) to 48 s (12 bands, 2,565 irreducible k-points) on 4 vCPUs (Intel Xeon), summing to 77 s.", "BoltzTraP2, band interpolation and Boltzmann transport (10 atoms, 12 bands, 7,002 irreducible k-points): 4.7 min on 32 vCPUs (AMD EPYC).", "Together these used 5.6 vCPU-hours."]}}